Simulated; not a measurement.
{"formula": "CeHg2In3Cl6", "space_group": "C2/m", "property": "orbital make-up of the electronic states", "method": {"name": "r²SCAN+U (U = 1 eV on Ce), with Löwdin's projections of the states", "program": "dft", "known_error": "We haven't tested it with a U on an f shell, and without a U another choice of orbitals often changes a share by 10 to 60% of itself, and typically moves a centre by 0.1 eV, or by 0.3 for an early metal's d and 0.7 for a metal's p."}, "notes": ["The DFT code projects the states on free atoms' orbitals, made orthogonal by Löwdin's method, and our own script averages over energy, so counts and shares are approximate.", "A shell's centre is the mean energy of the middle 80% of its filled states, over all its element's atoms, and its marks are the means around their 10% and 90% points. Its count includes its share of the bonds, so a formally empty shell has one too.", "Energies are from the Fermi level, and states are counted down to −12 eV, or −17 for Ce 5d, Hg 5d, In 5s, In 5p and Cl 3p. A shell may have gaps between its marks, so its centre is a mean and needn't be a level. Weight in a distant band can pull a mark far out, and the centre too.", "The U lowers the filled states of the shell that it acts on and raises the empty ones, so these figures depend on its size.", "Densities of states are of both spins, and are converged to about 5%, except beside narrow peaks and in dips. Those at the Fermi level are averaged over about 0.1 eV, so beside a steep edge they take in its tail.", "The rest of the states lies in shells that aren't named, such as most elements' outer s, or in no orbital, as between the atoms. Most metals' empty p shells aren't projected on, so their neighbours' counts and shares take in part of that weight.", "The d shell of Ce is wide enough to take in part of the neighbours' states, so its weight in the filled states and at the Fermi level can be too high.", "These states are calculated without spin–orbit coupling, which would split Ce 4f, Hg 5d and In 5p.", "The remaining notes are on the crystal's structure and ground state.", "The ground state's two gaps alone don't show whether spin–orbit coupling has inverted the bands.", "r²SCAN+U can choose the wrong magnetic order, or give one to a crystal that really has none."], "caution": "The crystal's structure or ground state is in some doubt; see the notes after the results.", "values": {"filled_shells": {"Ce 5d": {"electrons_per_atom": 1.5, "centre_eV": null, "lower_mark_eV": null, "upper_mark_eV": -3.2}, "Ce 4f": {"electrons_per_atom": 1.2, "centre_eV": -1.17, "lower_mark_eV": -3.3, "upper_mark_eV": -0.9}, "Hg 5d": {"electrons_per_atom": 9.9, "centre_eV": -7.3, "lower_mark_eV": -7.6, "upper_mark_eV": -6.9}, "In 5s": {"electrons_per_atom": 1.8, "centre_eV": -4.08, "lower_mark_eV": -7.4, "upper_mark_eV": -1.2}, "In 5p": {"electrons_per_atom": 1.3, "centre_eV": null, "lower_mark_eV": null, "upper_mark_eV": -0.8}, "Cl 3p": {"electrons_per_atom": 5.4, "centre_eV": -4.02, "lower_mark_eV": -5.1, "upper_mark_eV": -3.1}}, "states_at_the_fermi_level_per_eV_per_atom": 0.006, "mean_states_per_eV_per_atom_in_ranges_from_the_fermi_level": {"−1.5 to 0 eV": 0.16, "−0.3 to 0 eV": 0.038, "0 to 0.3 eV": 0.029, "0 to 1.5 eV": 0.27}, "shares_at_the_fermi_level_percent": {"In 5p": 58, "In 5s": 19, "Cl 3p": 7, "Hg 5d": 1, "Ce 4f": 1, "the rest": 13}, "states_at_the_fermi_level_per_eV_per_atom_of_its_element": {"Ce 5d": 0.0, "Ce 4f": 0.0, "Hg 5d": 0.0, "In 5s": 0.005, "In 5p": 0.014, "Cl 3p": 0.001}}, "structure": {"cell": {"a": 15.646, "b": 7.92, "c": 6.414, "beta": 88.33}, "sites": [["Ce", "2a", 0, 0, 0], ["Hg", "4i", 0.3538, 0, 0.7645], ["In", "2d", 0, 0.5, 0.5], ["In", "4e", 0.25, 0.25, 0], ["Cl", "4i", 0.1419, 0, 0.2493], ["Cl", "8j", 0.0849, 0.25, 0.7711]], "relaxed_in": "r²SCAN+U (U = 1 eV on Ce)", "starting_structure": "a calculated one from the Alexandria database"}, "ground_state": {"method": "r²SCAN+U", "program": "dft", "energy_above_hull_meV_per_atom": 71, "magnetic_order": "ferromagnetic", "kind_of_order_is_decided_in_this_method": false}, "notes_on_the_results": {"notes": ["Part of Ce 5d lies far down, among the s bands, which pull its lower mark down to −16.3 eV, and can pull its centre too, which comes out at −6.06 eV, so neither is given as a value.", "Part of In 5p lies far down, among the s bands, which pull its lower mark down to −12.2 eV, and can pull its centre too, which comes out at −4.30 eV, so neither is given as a value.", "Within 1.5 eV of the Fermi level the density of states, per eV and atom and averaged over about 0.1 eV, is highest (1.37) at +1.20 eV. It stays above half of that from +1.12 to +1.28 eV. Within 1.5 eV of the Fermi level it is lowest (0.004) at +0.05 eV.", "The remaining notes are on the crystal's structure and ground state.", "The magnetic order is undecided, since the lowest states are too close to rank with confidence.", "The electrons with a U may settle in several states, and this is the lowest that a search found in this cell.", "The crystal comes out as a metal with its U, which suits insulators: a U favours moments, and an order of charges or orbitals that would open a gap can be missed."]}, "run_times": {"this_property": ["r²SCAN+U single point with density of states (12 atoms, 150 k-points, 10×10×10 k-mesh for the density of states, spin-polarised): 3.9 min on 16 vCPUs (Intel Xeon)."]}}